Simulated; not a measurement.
{"formula": "Cu2Fe3P6TeO24", "space_group": "P1", "property": "magnetic moments under pressure", "method": {"name": "r²SCAN+U (U = 2.5 eV on Fe), from cells of slightly less and more volume with the shape and atoms relaxed, at 0 K", "program": "dft", "known_error": "In our tests of r²SCAN on three strongly magnetic metals, the net moment's fall with pressure was within 12% of the measured one in two of them, but three times too small in YFe₂, and in 29 crystals whose d ln m/d ln V was 1 or more, another meta-GGA found no magnetic order in half, and typically differed by a factor of two in the rest."}, "notes": ["The values leave out spin–orbit coupling.", "The remaining notes are on the crystal's structure and ground state.", "r²SCAN binds monovalent Cu in oxides too weakly against divalent Cu and the metal, by about 0.1 eV for each Cu atom in our test against measurement. So it makes Cu₂O unstable against CuO and Cu, though the real one is stable.", "r²SCAN+U can choose the wrong magnetic order, or give one to a crystal that really has none."], "caution": "The crystal's structure or ground state is in some doubt; see the notes after the results.", "structure": {"cell": {"a": 8.408, "b": 8.493, "c": 8.551, "alpha": 61.98, "beta": 61.55, "gamma": 60.44}, "sites": [["Cu", "1a", 0, 0, 0], ["Cu", "1a", 0.4197, 0.7042, 0.6348], ["Fe", "1a", 0.1263, 0.1558, 0.5616], ["Fe", "1a", 0.3249, 0.3536, 0.9442], ["Fe", "1a", 0.8346, 0.8674, 0.4311], ["P", "1a", 0.0109, 0.7659, 0.7668], ["P", "1a", 0.2235, 0.5454, 0.249], ["P", "1a", 0.4475, 0.0393, 0.7476], ["P", "1a", 0.52, 0.9595, 0.2549], ["P", "1a", 0.7421, 0.4639, 0.7484], ["P", "1a", 0.9462, 0.2508, 0.2295], ["Te", "1a", 0.6327, 0.6373, 0.0686], ["O", "1a", 0.0037, 0.188, 0.3976], ["O", "1a", 0.0462, 0.9197, 0.78], ["O", "1a", 0.0943, 0.3006, 0.0427], ["O", "1a", 0.0938, 0.7421, 0.2707], ["O", "1a", 0.1937, 0.3814, 0.4273], ["O", "1a", 0.201, 0.5951, 0.748], ["O", "1a", 0.2082, 0.5316, 0.0876], ["O", "1a", 0.24, 0.0814, 0.7676], ["O", "1a", 0.3713, 0.9475, 0.4555], ["O", "1a", 0.4402, 0.5236, 0.2052], ["O", "1a", 0.4533, 0.1555, 0.128], ["O", "1a", 0.467, 0.1719, 0.8019], ["O", "1a", 0.4974, 0.8036, 0.2178], ["O", "1a", 0.4994, 0.8246, 0.8913], ["O", "1a", 0.5352, 0.4748, 0.8026], ["O", "1a", 0.583, 0.0269, 0.555], ["O", "1a", 0.7262, 0.8963, 0.2447], ["O", "1a", 0.7566, 0.4375, 0.2507], ["O", "1a", 0.7684, 0.4754, 0.9139], ["O", "1a", 0.7676, 0.6314, 0.5755], ["O", "1a", 0.8493, 0.7194, 0.9605], ["O", "1a", 0.884, 0.2705, 0.735], ["O", "1a", 0.8946, 0.1026, 0.2246], ["O", "1a", 0.9363, 0.8322, 0.6106]], "relaxed_in": "r²SCAN+U (U = 2.5 eV on Fe)", "starting_structure": "a calculated one from the Materials Project"}, "values": {"log_moment_slope_with_log_volume": 0.02, "hydrostatic_bulk_modulus_GPa": 72.4}, "ground_state": {"method": "r²SCAN+U", "program": "dft", "energy_above_hull_meV_per_atom": 63, "magnetic_order": "ferrimagnetic", "kind_of_order_is_decided_in_this_method": false}, "notes_on_the_results": {"notes": ["With 2% less and more volume (steps of 0.02 in ln V), and the shape and atoms relaxed, in the same magnetic order, the pressure changes by +1.49 and −1.41 GPa, which is a bulk modulus of 72.4 GPa. Each 1% of volume changes a by 0.38%, b by 0.36% and c by 0.35%, and the angles too.", "The integral of the spin density's size, which is 0.43 μB per atom, changes by −0.04% when squeezed and by +0.04% when stretched, so d ln m/d ln V is 0.02. The net moment doesn't change.", "The remaining notes are on the crystal's structure and ground state.", "The crystal's relaxation moved far from the starting structure.", "The crystal's relaxation began in space group R3 with 36 atoms in the primitive cell, and didn't keep that symmetry.", "The magnetic order is undecided, since the lowest states are too close to rank with confidence.", "The ground state's Fermi level lies less than 0.1 eV above a gap of about 0.7 eV, with 1 electron between them for every 36 atoms, and less than 0.1 eV below a gap of about 0.6 eV, with 1 hole between them for every 36 atoms.", "The crystal comes out as a metal with its U, which suits insulators: a U favours moments, and an order of charges or orbitals that would open a gap can be missed."]}, "run_times": {"this_property": ["r²SCAN+U relaxation in a fixed cell, 11 runs (36 atoms, 6×6×6 k-mesh, spin-polarised): from 7.9 min to 15 min (both of those: 7 steps) on 16 vCPUs (Intel Xeon), summing to 1.9 h."]}}